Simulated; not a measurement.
{"formula": "C8H14N4O", "space_group": "P-1", "property": "refractive index and optical absorption", "method": {"name": "r²SCAN+rVV10 by independent particles, moved to HSE06's gap, without excitons, local fields, phonons or spin–orbit coupling", "program": "dft", "known_error": "In our tests on three crystals of molecules or rare-gas atoms the refractive index was 6 to 9% too high, partly because their relaxed cells are denser than the measured ones."}, "notes": ["Local fields, which are strong in a molecule or a molecular ion, would lower the index most along its bonds, and can halve the birefringence, though they hardly changed a carbonate's.", "The onsets rest on HSE06's gap, which is too narrow in such crystals, and leave out excitons, which lower a real edge and so take back much of that error, or reverse it. In our two tests, that gap lay 0.3 and 0.4 eV above the measured edge of absorption.", "Coordinates of k are in the reciprocal axes of the conventional cell.", "The remaining notes are on the crystal's structure and ground state.", "In a crystal of molecules, the gap in r²SCAN+rVV10 was typically 35 to 45% narrower than by G₀W₀ in our tests."], "structure": {"cell": {"a": 5.675, "b": 8.677, "c": 10.106, "alpha": 66.91, "beta": 79.73, "gamma": 87.89}, "sites": [["C", "2i", 0.0265, 0.2685, 0.2157], ["C", "2i", 0.1766, 0.1375, 0.305], ["C", "2i", 0.2492, 0.1552, 0.4332], ["C", "2i", 0.2648, 0.8535, 0.1353], ["C", "2i", 0.2648, 0.6166, 0.3807], ["C", "2i", 0.3471, 0.2234, 0.7582], ["C", "2i", 0.4099, 0.7192, 0.2293], ["C", "2i", 0.4512, 0.61, 0.1407], ["H", "2i", 0.0102, 0.3758, 0.2465], ["H", "2i", 0.0583, 0.0608, 0.1064], ["H", "2i", 0.0991, 0.3134, 0.0984], ["H", "2i", 0.0967, 0.1885, 0.4984], ["H", "2i", 0.0862, 0.5815, 0.3735], ["H", "2i", 0.155, 0.783, 0.7674], ["H", "2i", 0.248, 0.6887, 0.4491], ["H", "2i", 0.2462, 0.3351, 0.7099], ["H", "2i", 0.2459, 0.1465, 0.8651], ["H", "2i", 0.3196, 0.0388, 0.5025], ["H", "2i", 0.3426, 0.6381, 0.946], ["H", "2i", 0.3585, 0.5021, 0.4308], ["H", "2i", 0.3865, 0.256, 0.3956], ["H", "2i", 0.3702, 0.1513, 0.6901], ["O", "2i", 0.429, 0.5171, 0.8312], ["N", "2i", 0.1788, 0.9858, 0.1654], ["N", "2i", 0.2202, 0.8281, 0.0232], ["N", "2i", 0.2453, 0.0067, 0.2811], ["N", "2i", 0.3342, 0.6794, 0.0287]], "relaxed_in": "r²SCAN+rVV10", "starting_structure": "a measured one from the Crystallography Open Database"}, "values": {"refractive_index_at_long_wavelengths": 1.69, "electronic_permittivity": 2.87, "refractive_index_at_589_nm": 1.73, "refractive_index_at_589_nm_by_polarisation": {"at 43° from a": 1.52, "at 48° from a": 1.7, "at 24° from b": 1.96}, "birefringence_at_long_wavelengths": 0.371, "birefringence_at_589_nm": 0.442, "abbe_number": 22, "onset_of_direct_absorption_at_1_per_μm_eV": 4.18, "onset_above_band_gap_eV": 0.06, "onset_of_direct_absorption_at_10_per_μm_eV": 4.3, "direct_absorption_at_589_nm_per_μm": 0, "efficiency_of_an_ideal_solar_cell_0.5_μm_thick_by_direct_absorption_percent": 0.0}, "ground_state": {"method": "r²SCAN+rVV10", "program": "dft", "energy_above_hull_meV_per_atom": 202, "magnetic_order": "none"}, "notes_on_the_results": {"notes": ["Every transition is moved up by 0.93 eV, which makes the least direct gap 4.15 eV, as in HSE06. The band gap in HSE06 is 4.11 eV, and without phonons nothing is absorbed between the two.", "The transition across r²SCAN+rVV10's least direct gap, at a point near k = (0.38, 0.38, 0.33), is weak: its Kane energy 2|p|²/m is 0.04 eV, as a mean over polarisations. The first transition at that point whose mean Kane energy is 1 eV or more lies 0.27 eV higher.", "Some polarisation reaches 1 per μm at 4.15 eV, and each has done so by 5.75 eV. But they don't all reach it at once until 5.99 eV.", "Up to 11 eV, the mean ε₂, smoothed by 0.1 eV, has 5 peaks, of which the lowest in energy and the most prominent are 6.1 at 4.4 eV, 0.87 at 5.3 eV, 1.0 at 6.2 eV and 1.5 at 8.1 eV.", "The remaining notes are on the crystal's structure and ground state.", "Its volume ends 10% smaller than in the measured structure from which it began. The calculation leaves out thermal and zero-point expansion."]}, "run_times": {"this_property": ["HSE06 single point with band energies (54 atoms, 18 k-points, bands at 8 k-points): 27 s on 16 vCPUs (AMD EPYC).", "r²SCAN+rVV10 single point with independent-particle optics (54 atoms, 45 k-points, 190 bands, k·p interpolation between the k-points): 33 s on 16 vCPUs (AMD EPYC).", "r²SCAN+rVV10 single point with independent-particle optics (54 atoms, 45 k-points, 1 k-point for the optics, 73 empty bands): 42 s on 16 vCPUs (Intel Xeon).", "Together these used 27 vCPU-minutes."]}}